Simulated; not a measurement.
{"formula": "Ba2CeO4", "space_group": "I4/mmm", "property": "effective masses", "method": {"name": "r²SCAN without spin–orbit coupling or phonons, as the bare bands' conductivity masses, averaged over each edge's carriers at 300 K", "program": "The DFT code and BoltzTraP2 26.3.1"}, "notes": ["A carrier's mass is the harmonic mean over directions.", "The distance to the next band is the least at one k-point, among the states within 0.1 eV of the edge.", "A density-of-states mass gives the effective density of states at 300 K, and can lie under the conductivity mass where a band isn't parabolic.", "Values are capped at 50 mₑ. A heavier mass is only rough, and the interpolation's noise can make it far too light.", "Coordinates of k are in the reciprocal axes of the conventional cell.", "The remaining notes are on the crystal's structure and ground state.", "The gap in r²SCAN is typically 20 to 30% too narrow, by our tests."], "caution": "Some of these results are doubtful; see the notes after them.", "values": {"electron_mass_mₑ": "over 50", "electron_masses_by_direction_mₑ": {"in the ab plane": "over 50", "along c": "over 50"}, "electron_density_of_states_mass_mₑ": 45, "effective_density_of_conduction_states_at_300_K_per_cm3": 7.5e+21, "conduction_bottom_at": "zone-boundary point k = (0, 0, 1)", "distance_to_the_next_conduction_band_eV": 0.14, "hole_mass_mₑ": 6.4, "hole_masses_by_direction_mₑ": {"in the ab plane": 8.9, "along c": 4.1}, "hole_density_of_states_mass_mₑ": 15, "effective_density_of_valence_states_at_300_K_per_cm3": 1.5e+21, "valence_top_at": "near k = (0.13, 0, 1)", "distance_to_the_next_valence_band_eV": 0.0}, "structure": {"cell": {"a": 4.444, "c": 13.485}, "sites": [["Ba", "4e", 0, 0, 0.353], ["Ce", "2a", 0, 0, 0], ["O", "4c", 0, 0.5, 0], ["O", "4e", 0, 0, 0.1667]], "relaxed_in": "r²SCAN", "starting_structure": "a calculated one from the Alexandria database"}, "ground_state": {"method": "r²SCAN", "program": "dft", "energy_above_hull_meV_per_atom": 26, "magnetic_order": "none"}, "notes_on_the_results": {"notes": ["Electrons, whose edge lies at the zone-boundary point k = (0, 0, 1): 320 mₑ in the ab plane and 2100 along c, with a harmonic mean of 450. Their density-of-states mass, with all bands and valleys, is 44.7 mₑ. At the edge's own wavevector, the next band lies 0.46 eV higher. Among the states within 0.1 eV of the edge, that vertical distance falls to about 0.14 eV.", "The valence band comes within 0.02 eV of its top at the zone-boundary point k = (0, 0, 1) too.", "HSE06 puts the conduction bottom at zone-boundary point k = (0.5, 0.5, 0), so the electrons' masses may differ from these.", "The conduction band may be cerium's 4f, which r²SCAN misplaces.", "The remaining notes are on the crystal's structure and ground state.", "The crystal lies 26 meV per atom above another structure of this formula, one built by analogy with a form of Sr₂CeO₄, in space group Pbam."], "on_the_method": {"known_error": "We have no test on bands as narrow as its electrons' and holes', whose masses depend strongly on the functional, and whose real carriers often hop as small polarons."}}, "run_times": {"this_property": ["r²SCAN single point with band energies, 5 runs (7 atoms, 75 k-points): from 4 s (bands at 1 k-point) to 10 s (bands at 211 k-points) on 4 vCPUs (AMD EPYC), summing to 36 s.", "r²SCAN single point with band energies, 2 runs (7 atoms, 75 k-points, bands at 320 k-points): 9 to 10 s each on 16 vCPUs (Intel Xeon).", "BoltzTraP2, band interpolation and Boltzmann transport (7 atoms, 9 bands, 731 irreducible k-points): 29 s on 4 vCPUs (Intel Xeon).", "Together these used 9.4 vCPU-minutes."]}}